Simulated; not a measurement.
{"formula": "KSrAsO4·8H2O", "space_group": "I4_1md", "property": "band gap under pressure", "method": {"name": "r²SCAN, from cells of slightly less and more volume with the shape and atoms relaxed, at 0 K", "program": "dft", "known_error": "In our tests of r²SCAN on nine mostly stiff crystals without moments, the gap's dE/d ln V was on average 1.0 eV from the measured one and its dE/dP 7 meV per GPa, though a soft crystal's error per GPa can be many times that."}, "notes": ["The remaining notes are on the crystal's structure and ground state.", "The gap in r²SCAN is typically 20 to 30% too narrow, by our tests."], "structure": {"cell": {"a": 7.108, "c": 23.53}, "sites": [["K", "4a", 0, 0, -0.0002], ["Sr", "4a", 0, 0, 0.1596], ["H", "16c", 0.1095, 0.3543, 0.074], ["H", "16c", 0.1099, 0.1412, 0.3465], ["H", "16c", 0.1696, 0.2289, 0.6759], ["H", "16c", 0.1743, 0.2929, 0.7385], ["As", "4a", 0, 0, 0.5828], ["O", "8b", 0, 0.1981, 0.623], ["O", "8b", 0, 0.219, 0.3375], ["O", "8b", 0, 0.2831, 0.0872], ["O", "8b", 0, 0.3013, 0.7929], ["O", "16c", 0.2313, 0.2576, 0.4559]], "relaxed_in": "r²SCAN", "starting_structure": "a calculated one from the Materials Project"}, "values": {"gap_slope_with_pressure_meV_per_GPa": 125, "gap_slope_with_log_volume_eV": -5.06, "least_direct_gap_slope_with_log_volume_eV": -5.06, "hydrostatic_bulk_modulus_GPa": 40.4}, "ground_state": {"method": "r²SCAN", "program": "dft", "energy_above_hull_meV_per_atom": 0, "band_gap_eV": 5.12, "magnetic_order": "none"}, "notes_on_the_results": {"notes": ["With 2% less and more volume (steps of 0.02 in ln V), and the shape and atoms relaxed, the pressure changes by +0.85 and −0.77 GPa, which is a bulk modulus of 40.4 GPa. Each 1% of volume changes a by 0.24% and c by 0.51%.", "The r²SCAN gap changes by +100 meV when squeezed and by −102 meV when stretched, so dE/d ln V is −5.06 eV and dE/dP is 125.2 meV per GPa.", "The gap stays direct, so the least direct gap has nearly the same slope."]}, "run_times": {"this_property": ["r²SCAN relaxation in a fixed cell, 5 runs (62 atoms, 64 k-points): from 22 s (1 step) to 40 s (5 steps) on 16 vCPUs (AMD EPYC), summing to 2.5 min.", "r²SCAN single point with band energies, 3 runs (62 atoms, 25 k-points, bands at 14 k-points): 15 to 19 s each on 16 vCPUs (AMD EPYC), summing to 50 s.", "Together these used 53 vCPU-minutes."]}}